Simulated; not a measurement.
{"formula": "La8Rh3Ir", "space_group": "Cm", "property": "relaxed structure and formation energy", "method": {"name": "r²SCAN", "program": "dft", "known_error": "On alloys and other crystals with few anions or none in our tests, it missed measured formation enthalpies by 0.05 eV per atom and volumes by 1.5% on average. Its competing phases and elements may have used any of our builds. Put on one zero, their energies agreed within 0.13 meV per atom in nine of ten, but about one magnetic run in fifty ended in another state."}, "notes": ["DFT took every step of the relaxation. No distortion of lower symmetry was looked for, except any that an order of spins or orbitals brings, so the crystal may be unstable against one.", "The values with spin–orbit coupling rest on a further run, with no atom moved. All the others leave it out.", "The hull is built from a list of measured and predicted phases of these elements, in the same method. Most of those were relaxed by a learned potential and then loosely by DFT, which in a few left the potential's cell as it was.", "In our tests the cohesive energies of 22 transition metals missed by 0.4 eV per atom on average, and a compound carries its elements' errors in proportion.", "The states at the Fermi level are averaged over about 0.1 eV.", "A label such as La1 counts that element's sites, in the structure's order.", "The formation energy is relative to double hcp La, fcc Rh and fcc Ir.", "Our list of phases has no other structure of this formula, so none was compared."], "caution": "Some of these results are doubtful; see the notes after them.", "values": {"formation_energy_eV_per_atom": -0.585, "energy_above_hull_meV_per_atom": 48, "cohesive_energy_eV_per_atom": 5.16, "band_gap_eV": 0.0, "states_at_fermi_level_per_eV_per_atom": 0.93, "unenhanced_sommerfeld_coefficient_mJ_per_K2_per_mol_of_atoms": 2.2, "density_g_per_cm3": 7.02, "volume_Å3_per_atom": 31.77, "magnetic_order": "none", "formation_energy_with_spin_orbit_eV_per_atom": -0.579, "band_gap_with_spin_orbit_eV": 0.0, "states_at_fermi_level_with_spin_orbit_per_eV_per_atom": 0.92, "dimensions_of_bonding": 3, "is_polar": true, "nearest_neighbours_Å": {"La–Rh": 2.77, "La–Ir": 2.81}, "neighbours": {"La1, La2 and La5": "2 Rh at 2.79 to 3.01 Å, 1 Ir at 2.91 to 2.96 Å and 5 La at 3.73 to 3.87 Å [more Rh from 3.82 Å]", "La3": "3 Rh (2 at 2.77 and 1 at 2.94 Å) and 5 La (1 at 3.74, 2 at 3.77 and 2 at 3.80 Å)", "La4": "3 Rh (2 at 2.93 and 1 at 3.01 Å) and 5 La (1 at 3.74, 2 at 3.80 and 2 at 3.87 Å) [1 more Rh at 3.82 Å]", "La6": "2 Rh at 2.79 and 2.94 Å, 1 Ir at 2.81 Å and 5 La at 3.74 to 3.81 Å", "Rh1": "6 La at 2.79 to 3.01 Å and 2 Rh at 3.34 Å", "Rh2": "6 La at 2.77 to 3.01 Å, 1 Rh at 3.34 Å and 1 Ir at 3.40 Å", "Ir": "6 La at 2.81 to 2.96 Å and 2 Rh at 3.40 Å"}, "lowest_mixture_of_other_formulas": [{"formula": "La5Rh3", "space_group": "P-1", "share_of_atoms": 0.444, "formation_energy_eV_per_atom": -0.67, "structure_is_from": "Alexandria"}, {"formula": "La7Ir3", "space_group": "P6_3mc", "share_of_atoms": 0.278, "formation_energy_eV_per_atom": -0.635, "structure_is_from": "the Materials Project"}, {"formula": "La7Rh3", "space_group": "P6_3mc", "share_of_atoms": 0.278, "formation_energy_eV_per_atom": -0.572, "structure_is_from": "the Materials Project"}], "energy_above_that_mixture_meV_per_atom": 48, "lower_form_from_a_second_start": {"space_group": "C2/m", "cell": {"a": 13.271, "b": 8.539, "c": 7.394, "beta": 111.82}, "sites": [["La", "4i", 0.1209, 0, 0.7467], ["La", "4i", 0.3799, 0, 0.2519], ["La", "8j", 0.1205, 0.2501, 0.2464], ["Rh", "2a", 0, 0, 0], ["Rh", "4h", 0, 0.2484, 0.5], ["Ir", "2b", 0, 0.5, 0]]}}, "structure": {"cell": {"a": 14.398, "b": 8.627, "c": 6.462, "beta": 108.2}, "sites": [["La", "2a", 0.0011, 0, -0.0006], ["La", "2a", 0.2418, 0, 0.4375], ["La", "2a", 0.5, 0, 0], ["La", "2a", 0.742, 0, 0.4363], ["La", "4b", 0.0414, 0.2493, 0.5531], ["La", "4b", 0.2838, 0.2504, 0.989], ["Rh", "2a", 0.6618, 0, 0.8142], ["Rh", "4b", 0.1217, 0.2518, 0.1747], ["Ir", "2a", 0.1601, 0, 0.8056]], "relaxed_in": "r²SCAN", "before_relaxation": {"source": "a calculated one from the Alexandria database", "space_group": "Cm", "cell": {"a": 14.281, "b": 8.727, "c": 6.406, "beta": 108.63}, "sites": [["La", "2a", 0, 0, 0], ["La", "2a", 0.2449, 0, 0.4453], ["La", "2a", 0.4991, 0, 0.0008], ["La", "2a", 0.7452, 0, 0.4443], ["La", "4b", 0.0421, 0.2492, 0.5555], ["La", "4b", 0.2883, 0.2497, 0.9978], ["Rh", "2a", 0.6638, 0, 0.8194], ["Rh", "4b", 0.1236, 0.2514, 0.1795], ["Ir", "2a", 0.1622, 0, 0.8128]]}}, "notes_on_the_results": {"notes": ["In a separate calculation of its elastic constants at 0 K, a strain lowered the structure's energy, so it came out mechanically unstable. These values are for it undistorted.", "Started from a learned potential's guess instead, DFT relaxes the crystal into another form, with space group C2/m and 32.41 Å³ per atom, which is 37 meV per atom lower, and which the energy above the hull doesn't count. That form is ferromagnetic, with moments of up to 0.04 μB within atomic spheres.", "Neighbours in that form: La1 has 3 Rh (2 at 2.87 and 1 at 2.88 Å) and 6 La (1 at 3.86, 2 at 3.87 and 3 at 4.03 Å). La2 has 1 Ir at 2.87 Å, 2 Rh at 2.89 Å and 6 La at 3.85 to 4.04 Å. La3 has 1 Ir at 2.87 Å, 2 Rh at 2.88 Å and 6 La at 3.85 to 4.04 Å. Rh1 has 6 La at 2.88 Å [octahedron, angles 84 to 96°]. Rh2 has 6 La (2 at 2.87, 2 at 2.88 and 2 at 2.89 Å) [octahedron, angles 84 to 96°]. Ir has 6 La at 2.87 Å [octahedron, angles 84 to 96°].", "The other values and the later notes are of the crystal, and not of that form.", "No lower state came from starting with parallel or opposed spins."]}, "run_times": {"relaxation_and_ground_state": ["The learned potential PET-MAD, first guess at the structure, which DFT may not use (12 atoms): 18 s on 4 vCPUs (AMD EPYC).", "r²SCAN single point, 4 runs (12 atoms): from 25 s (80 k-points, light settings) to 1.8 min (30 k-points, spin-polarised) on 4 vCPUs (AMD EPYC), summing to 4.0 min.", "r²SCAN single point, 32 runs (12 atoms): from 21 s (105 k-points, spin-polarised, light settings) to 2.2 min (80 k-points, spin-polarised, light settings) on 16 vCPUs, summing to 18 min.", "r²SCAN relaxation, 8 runs (12 atoms): from 17 s (36 k-points, 6 steps) to 3.4 min (252 k-points, spin-polarised, 5 steps) on 16 vCPUs, summing to 9.5 min.", "r²SCAN single point with band energies (12 atoms, 126 k-points, bands at 185 k-points): 53 s on 16 vCPUs (AMD EPYC).", "r²SCAN single point with density of states (12 atoms, 60 k-points, 480-point k-mesh for the density of states): 36 s on 16 vCPUs (AMD EPYC).", "r²SCAN+SOC single point with density of states (12 atoms, 60 k-points, 480-point k-mesh for the density of states): 2.8 min on 16 vCPUs (AMD EPYC).", "Together these used 8.8 vCPU-hours."]}}